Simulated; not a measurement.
{"formula": "K2Pu2HfTe6", "space_group": "C2/m", "property": "Bader charges", "method": {"name": "r²SCAN+rVV10, with Bader's analysis of the density", "program": "our DFT code", "known_error": "In our tests on over 100 crystals, our DFT code's and VASP's mean charges of an element differed by 0.01 e in the median, and by about 0.3 e at most, in perchlorates, where our DFT code's match a calculation with all the electrons."}, "notes": ["A Bader charge is not an oxidation state: in a salt it's usually smaller, and in an alloy it also counts how the atoms share the space.", "Our own script averages the atoms' charges, and gives any maximum of the density on a bond between two like atoms of a non-metal or metalloid to those atoms.", "The values leave out spin–orbit coupling.", "The remaining notes are on the crystal's structure and ground state.", "A partly filled 5f shell has several states in r²SCAN, and a calculation can end in one that is up to 0.1 eV per atom above the lowest, with another gap and another ranking of the magnetic orders.", "With moments on an open 5f shell, the gap in r²SCAN+rVV10 was typically one to two thirds of HSE06's in our tests, both without spin–orbit coupling, which may narrow them.", "r²SCAN+rVV10 can choose the wrong magnetic order, or give one to a crystal that really has none."], "caution": "The crystal's structure or ground state is in some doubt; see the notes after the results.", "values": {"mean_charges_e": {"K": 0.8, "Pu": 1.6, "Hf": 1.9, "Te": -1.12}, "mean_basin_volumes_Å3": {"K": 22.9, "Pu": 23.2, "Hf": 15.3, "Te": 49.1}}, "structure": {"cell": {"a": 7.697, "b": 13.101, "c": 8.566, "beta": 108.16}, "sites": [["K", "4g", 0, 0.1737, 0], ["Pu", "4h", 0, 0.3322, 0.5], ["Hf", "2c", 0, 0, 0.5], ["Te", "4i", 0.2393, 0, 0.2936], ["Te", "8j", 0.231, 0.1543, 0.7096]], "relaxed_in": "r²SCAN+rVV10", "starting_structure": "a calculated one from the Alexandria database"}, "ground_state": {"method": "r²SCAN+rVV10", "program": "our DFT code", "energy_above_hull_meV_per_atom": 36, "magnetic_order": "antiferromagnetic"}, "notes_on_the_results": {"notes": ["The remaining notes are on the crystal's structure and ground state.", "The ground state's moments on plutonium are the spins alone, without the orbital moments that spin–orbit coupling brings. The real moments on plutonium, and their order, may be quite different, or they may vanish.", "In its magnetic order, a distortion strains the crystal by up to 0.3%, which is averaged out in the structure that is given.", "The ground state's band edges weren't searched for again with spin–orbit coupling, so its gap with that may be too wide."]}, "run_times": {"this_property": ["Our DFT code, r²SCAN+rVV10 single point with Bader charges (22 atoms, 48 k-points, spin-polarised): 16 min on 16 vCPUs (Intel Xeon)."]}}